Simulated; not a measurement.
{"formula": "Mg2Sn3O8", "space_group": "P6_3mc", "property": "quasiparticle band gap", "method": {"name": "G₀W₀ from r²SCAN, without phonons or spin–orbit coupling, but for the values that name the coupling", "program": "dft", "known_error": "In our tests on 25 oxides such as SnO₂, CaO and LaAlO₃, G₀W₀ from r²SCAN missed 12 measured band gaps by 0.4 eV on average, either way, and lay 0.3 above 13 edges of absorption."}, "notes": ["For the gap with spin–orbit coupling, each band edge is moved as the coupling moves it in r²SCAN.", "Excitons absorb light below this gap: by some tens of meV in a covalent semiconductor, by up to several tenths of an eV in an oxide, and by 1 to 4 eV where molecular ions or separate groups, such as NO₂⁻ or VO₄³⁻, hold them.", "The DFT code gives the quasiparticle levels, and our own scripts extrapolate them in plane waves and k-points and interpolate them onto a denser mesh of k-points.", "Coordinates of k are in the reciprocal axes of the conventional cell."], "caution": "Some of these results are doubtful; see the notes after them.", "values": {"band_gap_eV": 4.71, "gap_type": "direct, or nearly so", "valence_top_at": "Γ", "conduction_bottom_at": "Γ", "least_direct_gap_eV": 4.71, "numerical_error_eV": 0.07, "quasiparticle_weight_at_valence_top": 0.77, "quasiparticle_weight_at_conduction_bottom": 0.84, "gap_between_the_same_states_in_r²SCAN_eV": 2.89, "gap_between_the_same_states_with_bare_exchange_eV": 12.3, "band_gap_with_spin_orbit_eV": 4.71, "least_direct_gap_with_spin_orbit_eV": 4.71}, "structure": {"cell": {"a": 6.245, "c": 9.33}, "sites": [["Mg", "2b", "1/3", "2/3", 0], ["Mg", "2b", "1/3", "2/3", 0.3733], ["Sn", "6c", 0.1644, 0.8356, 0.6597], ["O", "2a", 0, 0, 0.0455], ["O", "2b", "1/3", "2/3", 0.7798], ["O", "6c", 0.1692, 0.8308, 0.2618], ["O", "6c", 0.4817, 0.5183, 0.5326]], "relaxed_in": "r²SCAN", "starting_structure": "a calculated one from the Materials Project"}, "ground_state": {"method": "r²SCAN", "program": "dft", "energy_above_hull_meV_per_atom": 67, "band_gap_eV": 2.89, "band_gap_with_spin_orbit_eV": 2.89, "magnetic_order": "none"}, "notes_on_the_results": {"notes": ["Other k-points, in another valley or along a flat band, lie so near an edge in energy that whether the gap is direct is too close to tell. Taken at face value, the valence band is 0.03 eV lower at a point near k = (0.14, 0.14, 0) than at Γ.", "On 24 k-points, with the screening and the empty bands cut off at 100 eV, G₀W₀'s gap is an unconverged 4.31 eV. Extrapolating the mesh, from 8 and 24 points, changes that by 0.00 eV. Extrapolating the basis, by runs with harder PAW files and cutoffs of up to 260 eV on a coarser mesh, and by a remainder that is fitted to higher cutoffs in small cells, changes it by +0.40 eV. The numerical error is about ±0.07 eV, mostly from the basis.", "Spin–orbit coupling changes r²SCAN's gap by under 0.02 eV.", "The remaining notes are on the crystal's structure and ground state.", "Learned potentials relaxed some other structures of this formula and put them higher, and DFT didn't calculate them, so one may still be lower."]}, "run_times": {"this_property": ["G₀W₀@r²SCAN quasiparticle energies with their ground state, 3 runs (26 atoms): from 18 s (4 k-points, 826 bands, 100 eV screening cutoff) to 35 s (4 k-points, 904 bands, 105 eV screening cutoff) on 4 vCPUs (AMD EPYC), summing to 87 s.", "G₀W₀@r²SCAN quasiparticle energies with their ground state, 2 runs (26 atoms): 28 s (4 k-points, 1,651 bands, 165 eV screening cutoff) and 52 s (24 k-points, 826 bands, 100 eV screening cutoff) on 16 vCPUs (AMD EPYC).", "G₀W₀@r²SCAN quasiparticle energies with their ground state (26 atoms, 4 k-points, 3,134 bands, 260 eV screening cutoff): 58 s on 60 vCPUs (AMD EPYC).", "r²SCAN single point with band energies (26 atoms, 48 k-points, bands at 4 k-points): 15 s on 4 vCPUs (Intel Xeon 6975P-C).", "r²SCAN+SOC single point with band energies (26 atoms, 48 k-points, with a search for the band edges over many further k-points): 33 s on 16 vCPUs (AMD EPYC).", "Together these used 95 vCPU-minutes."]}}